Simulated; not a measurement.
{"formula": "Sn2SeS", "space_group": "Pmc2_1", "property": "band gap under pressure", "method": {"name": "r²SCAN+rVV10, from cells of slightly less and more volume with the shape and atoms relaxed, at 0 K", "program": "dft", "known_error": "In our tests of r²SCAN on nine mostly stiff crystals without moments, the gap's dE/d ln V was on average 1.0 eV from the measured one and its dE/dP 7 meV per GPa, though a soft crystal's error per GPa can be many times that."}, "notes": ["Its molecules, chains or layers are only weakly bound to one another, so the modulus, and any slope per GPa, is rough.", "The slopes leave out spin–orbit coupling, which can change them."], "caution": "Some of these results are doubtful; see the notes after them.", "structure": {"cell": {"a": 4.034, "b": 4.538, "c": 11.339}, "sites": [["Sn", "2a", 0, 0.1071, 0], ["Sn", "2b", 0.5, 0.3547, 0.2362], ["Se", "2a", 0, 0.2367, 0.7602], ["S", "2b", 0.5, 0.2631, 0.4642]], "relaxed_in": "r²SCAN+rVV10", "starting_structure": "a calculated one from the Materials Project"}, "values": {"gap_slope_with_pressure_meV_per_GPa": null, "gap_slope_with_log_volume_eV": null, "least_direct_gap_slope_with_log_volume_eV": 4.47, "hydrostatic_bulk_modulus_GPa": 29.9}, "ground_state": {"method": "r²SCAN+rVV10", "program": "dft", "energy_above_hull_meV_per_atom": 5, "band_gap_eV": 0.74, "band_gap_with_spin_orbit_eV": 0.71, "magnetic_order": "none"}, "notes_on_the_results": {"notes": ["With 2% less and more volume (steps of 0.02 in ln V), and the shape and atoms relaxed, the pressure changes by +0.64 and −0.55 GPa, which is a bulk modulus of 29.9 GPa. Each 1% of volume changes a by 0.06%, b by 0.62% and c by 0.32%.", "The r²SCAN+rVV10 gap changes by −56 meV when squeezed and by +68 meV when stretched. Those make no single slope. The squeezed side alone gives a dE/d ln V of 2.78 eV and the stretched side 3.41, and neither counts as a result.", "The least direct gap changes by −88 meV when squeezed and by +91 meV when stretched, so its dE/d ln V is 4.47 eV and its dE/dP is −149.3 meV per GPa.", "The remaining notes are on the crystal's structure and ground state.", "At its size, the gap in r²SCAN+rVV10 is typically 20 to 40% too narrow, by our tests, and can be under half the real one."]}, "run_times": {"this_property": ["r²SCAN+rVV10 relaxation in a fixed cell, 6 runs (8 atoms, 192 k-points): from 9 s (1 step) to 22 s (5 steps) on 16 vCPUs, summing to 1.7 min.", "r²SCAN+rVV10 single point with band energies, 3 runs (8 atoms, 100 k-points, bands at 51 k-points): 17 s each on 4 vCPUs (Intel Xeon), summing to 51 s.", "Together these used 31 vCPU-minutes."]}}